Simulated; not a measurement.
{"property": "adsorption energy", "adsorbate": "SiMe3Cl", "adsorbate_name": "chlorotrimethylsilane", "adsorbate_formula": "C3H9ClSi", "surface": "Pt(111), with a quarter layer of O in fcc hollows (2×2)", "series": ["Adsorption of SiMe3Cl on metals with adsorbed O, changing the metal, with its usual cover of O"], "definition": "The energy of the slab with one adsorbate, less those of the relaxed clean slab and the free adsorbate, so that a negative one means binding. It has no zero-point, thermal or spin–orbit term.", "method": "Plane-wave PAW DFT, with a dipole correction and Gaussian smearing of 0.2 eV, extrapolated to none. r²SCAN+rVV10 relaxed the slabs at a cutoff of 570 eV with a shifted 2×2 mesh, and their energies are single points with a Γ-centred 3×3 mesh. rev-vdW-DF2 and vdW-DF2 each relaxed the lowest structure and its references again, with no search of its own (so a looser form may be lower in it) and with the slab scaled to its own lattice, at 510 eV (570 for vdW-DF2). The free adsorbate is in a box, at Γ with 0.01 eV of smearing, relaxed from a conformer that the learned potential OrbMol chose. The DFT code's cutoffs are the middle of a smooth edge, and its single points have its search for lower electronic states. The slab's runs have no spin.", "slab": "The slab was cut from the bulk crystal, with 4 atomic layers. The lowest 2 are held at the bulk's places. Its cell has 64 Pt and 4 O, and one adsorbate on one side, which is 0.94 per nm².", "search": "The learned potential PET-MAD with D3 and another learned potential proposed poses from 240 starts and 48 further moves. DFT took a few steps in 12 trials, and went on to relax 6. The search was for the whole molecule, and didn't look for its reactions, whose products may lie much lower. Starts were put in contact, so a barrier may lie between the gas and a structure here.", "known_errors": "This sort of face wasn't checked against measurements. On others r²SCAN+rVV10 mostly bound small adsorbates too strongly, with mean errors of 23% for atoms, radicals and CO on bare metals, 31% for other molecules there and 41% on bare conducting compounds. Against the RPA on its own structures, on Cu, Ru, Mo and TiN, r²SCAN+rVV10 bound molecules more strongly by 0.42 eV on average (44%, in 38 cases), and atoms and radicals by 0.45 eV (12%, in 17). rev-vdW-DF2 did so by 21% and 13%. In 70 random cases, two searches that were at least as thorough as this one differed by over 0.05 eV in five (by up to 1.2 eV, or about 50%), and in a sixth only one of them found a minimum with the molecule whole. So a lower structure is missed in a few per cent or more. In 25 cases, 1.3 to 2 times the area moved the energy by 0.02 eV on average (1%), and 0.19 at most. On ten metallic faces two more held layers moved CO's and O's energies by 0.06 eV on average (2%), and by 0.13 at most.", "adsorption_energy_eV": {"r²SCAN+rVV10": -0.77, "rev-vdW-DF2": -0.62, "vdW-DF2": -0.53}, "agreement": "The 3 functionals agree on the sign. They span 0.24 eV, or 31% of r²SCAN+rVV10's value.", "lower_product_from_another_start": {"about": "So in r²SCAN+rVV10 the whole adsorbate is at best metastable. The barrier to this wasn't calculated and may be high, and other products may lie lower.", "binding": "It is split into C3H9Si (bonded to the surface's O) and Cl (bonded to the surface's Pt). Within the adsorbate 1 Si–Cl bond opened.", "energy_from_the_same_zero_eV": {"r²SCAN+rVV10": -1.35, "rev-vdW-DF2": -1.09, "vdW-DF2": -0.9}}, "log10_of_the_desorption_rate_per_s": {"about": "Only an estimate, which takes the binding energy for the barrier. Its prefactor of 1e16 per second is assumed, and could be off by two or three powers of ten. Each 0.1 eV of error in the energy is about another, and r²SCAN+rVV10 mostly binds too strongly, so the true rate is probably higher, and may lie outside the range. A reaction may come first.", "150 °C": {"r²SCAN+rVV10": 7, "range_over_the_functionals": [7, 10]}, "300 °C": {"r²SCAN+rVV10": 9, "range_over_the_functionals": [9, 11]}}, "in_r²SCAN+rVV10": {"geometry": {"about": "A bond here is a distance within 0.4 Å of the sum of two covalent radii, or 0.3 Å with H.", "binding": "Its Cl is bonded to 1 Pt of the surface.", "bonds_to_the_surface": {"adsorbate Cl (which had bonds to 1 Si) to surface Pt": {"ang": [2.62], "bond_index_ICOBI": [0.14]}}, "height_of_its_lowest_Cl_over_the_outermost_O_ang": 1.41, "its_most_changed_bonds_free_and_adsorbed_ang": {"Si–Cl": [[2.081, 2.137]]}, "largest_move_in_the_slab_but_for_H_ang": {"Pt": 0.07}, "shortest_distance_to_its_periodic_images_ang": 6.64}, "parts_of_the_energy_eV": {"straining_the_slab": 0.04, "straining_the_adsorbate": 0.06, "joining_the_two_in_those_shapes": -0.87}, "rVV10's_term_within_the_whole_eV": -0.49, "bader_charges_e": {"net_on_the_adsorbate's_atoms": 0.13, "at_its_closest_bonds_before_and_after": {"adsorbate Cl (which had bonds to 1 Si)": [-0.81, -0.7], "surface Pt": [-0.06, 0.02]}}, "dipole_of_the_free_adsorbate_debye": 2.26, "work_function_clean_and_covered_eV": [5.89, 4.73], "d_band_centre_of_the_clean_site_from_the_fermi_level_eV": {"Pt": -2.42}, "other_relaxed_structures": [{"binding": "Its H is near enough to the surface's Pt for a long or partial bond.", "closest_bonds": ["adsorbate H (which had bonds to 1 C) to surface Pt, 2.24 Å"], "energy_from_the_same_zero_eV": -0.64}], "structure": {"about": "In Å, from the slab's nearest atom, with z along the outward normal.", "cell_ang": [[11.102, 0.0, 0.0], [-5.551, 9.615, 0.0], [0.0, 0.0, 29.0]], "adsorbate": ["Si -2.03 -0.55 2.89", "C -0.29 -1.16 3.07", "H 0.22 -0.59 3.86", "H -0.28 -2.21 3.35", "H 0.27 -1.03 2.15", "C -3.06 -0.90 4.40", "H -2.67 -0.35 5.26", "H -4.10 -0.60 4.25", "H -3.05 -1.96 4.65", "C -2.19 1.22 2.37", "H -3.20 1.45 2.03", "H -1.97 1.87 3.22", "H -1.49 1.47 1.57", "Cl -2.96 -1.79 1.43"], "nearest_atoms_of_the_slab": ["O 0.00 0.00 0.00", "Pt -2.76 -1.60 -1.18", "Pt -1.44 0.84 -1.17", "O -2.78 -4.81 0.01", "Pt -4.12 0.84 -1.13", "Pt 0.01 -1.67 -1.13", "Pt -2.78 3.15 -1.12", "O -5.55 0.00 0.01", "Pt -4.22 -3.99 -1.15", "Pt 0.00 3.20 -1.26", "Pt -5.57 -1.66 -1.13", "Pt -1.33 -3.99 -1.13", "O -2.77 4.80 0.03"]}}, "as_the_other_functionals_relaxed_it": {"rev-vdW-DF2": {"lattice_longer_by_percent": 0.7, "bond_from_its_Cl_to_Pt_ang": 2.67}, "vdW-DF2": {"lattice_longer_by_percent": 4.9, "binding": "No atom of it is within bonding distance of the surface, and it has no ordinary hydrogen bond.", "distance_from_its_Cl_to_Pt_ang": 3.08}}, "orbital_levels_from_the_vacuum_eV": {"about": "An empty level within 1.2 eV of the vacuum is left out.", "r²SCAN+rVV10": {"free_adsorbate": {"highest_filled": -7.3}}}, "runs_below": "They are those on the slab with its adsorbate, and any that ran out of memory. The references' had like inputs, and are left out with their warnings. The first steps were stopped after six on purpose, which the DFT code can call a failure.", "run_times": ["relaxations with a learned potential, and not DFT (82 atoms): 17 s on one shared H100.", "search for poses with the learned potential PET-MAD-S 1.6.0 and D3 (82 atoms): 935 s on 16 vCPUs (Intel Xeon).", "r²SCAN+rVV10 first steps from several poses in the DFT code, 4 runs (82 atoms): 723 to 1,598 s each on 8 vCPUs (AMD EPYC, Intel Xeon).", "r²SCAN+rVV10 relaxation, 5 runs (82 atoms): 115 to 762 s each on 8 vCPUs (AMD EPYC, Intel Xeon).", "run in the DFT code that needed more memory: 1,103 s on 8 vCPUs (Intel Xeon).", "r²SCAN+rVV10 single point (82 atoms): 1,357 s on 16 vCPUs (Intel Xeon).", "r²SCAN+rVV10 single point, 4 runs (82 atoms): 630 to 727 s each on 8 vCPUs (Intel Xeon).", "rev-vdW-DF2 relaxation, 2 runs (82 atoms): 120 to 1,069 s each on 8 vCPUs (AMD EPYC, Intel Xeon).", "rev-vdW-DF2 single point, 2 runs (82 atoms): 160 to 193 s each on 8 vCPUs (Intel Xeon).", "vdW-DF2 relaxation, 2 runs (82 atoms): 673 to 1,510 s each on 8 vCPUs (AMD EPYC, Intel Xeon).", "vdW-DF2 single point, 2 runs (82 atoms): 169 to 231 s each on 16 vCPUs (Intel Xeon)."]}